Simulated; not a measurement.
{"formula": "Si", "space_group": "Fd-3m", "property": "a dopant's or impurity's charge states, levels and formation energy", "of": {"defect": "Er on Si's site"}, "series": ["Guests on Si's site in Si (Fd-3m)", "Er on Si's site in different crystals"], "results": {"r²SCAN": {"method": {"name": "r²SCAN supercell at one k-point, searched from several starting structures in PBEsol, corrected for its size, and set against HSE06's band edges, with the energies of the states that are stable or nearly so from a larger supercell of 128 atoms at four k-points, with the 4f electrons of Er held in the core, as many as Er³⁺ has", "program": "VASP 6.6.1 for the supercells and the alignment of the band edges, and our DFT code for the host's permittivities, gap in HSE06 and competing phases, with our own scripts for the search, the relaxations and the size correction", "known_error": "As it's run here, 23 levels of single acceptors were 0.20 eV from measured ones on average, or 48% of their mean depth, and mostly too deep. It gave no value for 1 more, which may be the harder ones. The tests of the method as it's run here weren't blind: the calculation, and our rules for which values count, were refined after results on those cases had been seen, though nothing was fitted to them. With earlier builds and no larger supercell, a blind test missed our pass mark on 15 acceptors, whose depths were 0.20 eV from measured ones on average (75% of the mean depth), and mostly too large. Any level at which the 4f shell of Er gains or loses an electron is missing, and so is any charge that needs one. Formation energies were checked only for 8 interstitial 3d metals in Si, and were 0.43 eV (16%) from measured ones on average, and mostly too low.", "formation_energies": "They are VASP's, all raised by 0.01 eV, which is our DFT code's difference from it on single points at a charge of 0, each with its own elements. That is because VASP's PAW files here are lighter."}, "values": {"host_band_gap_in_HSE06_eV": 1.14, "stable_charges": [1, 0, -1], "transition_levels": [{"charges": "+1/0", "above_valence_band_eV": 0.45, "below_conduction_band_eV": 0.69}, {"charges": "0/-1", "above_valence_band_eV": 0.67, "below_conduction_band_eV": 0.47}], "formation_energy_with_fermi_level_at_valence_band_top_eV": {"+1": 3.85, "0": 4.29, "-1": 4.96}, "formation_energy_with_fermi_level_in_mid_gap_eV": 4.29, "growth_for_these_energies": {"favours_the_defect": "most", "chemical_potentials_from_elements_at_0_K_eV": {"Er": -1.83, "Si": 0.0}, "in_equilibrium_with": ["solid Er₁₀Si₁₇ (structure by analogy)"]}, "unpaired_electrons_outside_4f_shells": {"+1": 0, "0": 1, "-1": 0}, "capture_of_a_carrier": {"check_of_the_relaxation_energy": {"method": "r²SCAN in VASP, on its own structures, corrected for each cell's size", "in_the_first_supercell_at_one_k_point_eV": 0.23, "in_128_atoms_with_four_k_points_eV": 0.15, "note": "If the defect's level is nearly degenerate, those four can hide a real Jahn–Teller distortion, and that cell's value may itself be too low."}, "doubt": "In r²SCAN a larger supercell with four k-points makes the relaxation energy 35% lower. If the defect's level is nearly degenerate, those four can hide a real Jahn–Teller distortion, and that cell's value may itself be too low. Neither cell's value is known to be right. This capture's own is the first cell's, so it and the distance, Huang–Rhys factor, barrier and emission that go with it can't be trusted. The zero-phonon line doesn't depend on it.", "charge_before": -1, "captures": "hole", "zero_phonon_line_eV": 0.67, "relaxation_energy_eV": 0.23, "mean_phonon_energy_meV": 24, "huang_rhys_factor": null, "classical_barrier_to_nonradiative_capture_eV": null, "emission_peak_if_radiative_eV": null, "emission_width_at_300_K_eV": null}}, "bader_charges": {"method": "Bader's partition of r²SCAN's density in our DFT code, on VASP's structures and spins, in units of e. They are usually much smaller than formal charges.", "doubt": "For this defect, or for many in silicon, our DFT code warned of the partition, or left some electrons in basins without a nucleus. So all these charges may be far off.", "by_the_cell's_charge": {"+1": {"guest": 1.49, "atom_that_it_replaces": 0.0, "nearest_neighbours": [{"element": "Si", "count": 4, "mean_charge": -0.36, "in_the_perfect_crystal": 0.0}]}, "0": {"guest": 1.53, "atom_that_it_replaces": 0.0, "nearest_neighbours": [{"element": "Si", "count": 6, "mean_charge": -0.24, "in_the_perfect_crystal": 0.0}]}, "−1": {"guest": 1.55, "atom_that_it_replaces": 0.0, "nearest_neighbours": [{"element": "Si", "count": 6, "mean_charge": -0.21, "in_the_perfect_crystal": 0.0}]}}}, "second_code": {"method": "Our DFT code repeated the stable states in r²SCAN as single points on VASP's structures and spins, with its own PAW files and its own energies of the elements. It then searched each for a lower electronic state, with the spin free and the atoms held. The structures, the band edges, any change in a larger supercell and any hydrogen-like estimate are taken from the first calculation, so those aren't checked.", "levels_above_valence_band": {"(+1/0)": {"VASP_eV": 0.45, "dft_eV": 0.45, "difference_as_percent_of_the_gap": -0.1}, "(0/−1)": {"VASP_eV": 0.67, "dft_eV": 0.66, "difference_as_percent_of_the_gap": -0.6}}, "formation_energy_from_the_elements_in_mid_gap": {"VASP_eV": 2.45, "dft_eV": 2.46, "difference_as_percent": 0.5}, "search_by_charge": {"+1": "It found no state more than 0.05 eV lower.", "0": "It found no state more than 0.05 eV lower.", "−1": "It found no state more than 0.05 eV lower."}}, "g0w0": {"method": "Our DFT code ran G₀W₀ from r²SCAN, without spin–orbit coupling, on the host's own cell, with a k-mesh of 5×5×5, and on the defect's closed shells, with the supercell's 54 sites and one k-point. A closed shell's quasiparticle gives the level with the atoms held, and our own code corrects that for the cell's size, taking its charge as a point. VASP's energy of the relaxation that follows is added where an electron leaves, and subtracted where one arrives. A level that takes several electrons at once is the mean of its steps. These levels weren't converged in the cell's size or checked against measurements, and a d or f level can depend strongly on the functional from which G₀W₀ starts.", "host's_gap_eV": 1.29, "levels": {"(+1/0)": {"r²SCAN's_level_as_percent_of_HSE06's_gap": 39, "G₀W₀'s_level_above_its_valence_band_eV": 0.52, "as_percent_of_its_gap": 40, "steps": [{"from_charge": 1, "to_charge": 0, "G₀W₀'s_level_with_the_atoms_held_eV": 1.03, "r²SCAN's_relaxation_energy_eV": 0.19, "change_in_a_larger_supercell_eV": -0.31}]}, "(0/−1)": {"r²SCAN's_level_as_percent_of_HSE06's_gap": 59, "G₀W₀'s_level_above_its_valence_band_eV": 0.71, "as_percent_of_its_gap": 55, "steps": [{"from_charge": -1, "to_charge": 0, "G₀W₀'s_level_with_the_atoms_held_eV": 0.68, "r²SCAN's_relaxation_energy_eV": 0.23, "change_in_a_larger_supercell_eV": -0.2}]}}}}, "HSE06": {"method": {"name": "HSE06 supercell at one k-point, with the atoms relaxed from where r²SCAN left them after a search in PBEsol, and corrected for its size, with r²SCAN's changes of energy in a larger supercell of 128 atoms at four k-points, with the 4f electrons of Er held in the core, as many as Er³⁺ has", "program": "Our DFT code, after the semilocal runs in VASP 6.6.1, with our own scripts for the search, the relaxations and the size correction", "known_error": "As it's run here, 22 levels of single acceptors were 0.12 eV from measured ones on average, or 29% of their mean depth. It gave no value for 2 more, which may be the harder ones. The tests of the method as it's run here weren't blind: the calculation, and our rules for which values count, were refined after results on those cases had been seen, though nothing was fitted to them. Any level at which the 4f shell of Er gains or loses an electron is missing, and so is any charge that needs one."}, "values": {"host_band_gap_eV": 1.14, "stable_charges": [1, 0, -1], "transition_levels": [{"charges": "+1/0", "above_valence_band_eV": 0.36, "below_conduction_band_eV": 0.78}, {"charges": "0/-1", "above_valence_band_eV": 0.56, "below_conduction_band_eV": 0.59}], "capture_of_a_carrier": {"check_of_the_relaxation_energy": {"method": "r²SCAN in VASP, on its own structures, corrected for each cell's size", "in_the_first_supercell_at_one_k_point_eV": 0.2, "in_128_atoms_with_four_k_points_eV": 0.19}, "charge_before": 0, "captures": "electron", "zero_phonon_line_eV": 0.59, "relaxation_energy_eV": 0.26, "mean_phonon_energy_meV": 25, "huang_rhys_factor": 10.7, "classical_barrier_to_nonradiative_capture_eV": 0.1, "emission_peak_if_radiative_eV": 0.32, "emission_width_at_300_K_eV": 0.28}}}, "DD-RSH-CAM": {"method": {"name": "DD-RSH-CAM supercell at one k-point, with the atoms relaxed from where r²SCAN left them after a search in PBEsol, and corrected for its size, with r²SCAN's changes of energy in a larger supercell of 128 atoms at four k-points, with the 4f electrons of Er held in the core, as many as Er³⁺ has", "program": "Our DFT code, after the semilocal runs in VASP 6.6.1, with our own scripts for the search, the relaxations and the size correction", "known_error": "As it's run here, 20 levels of single acceptors were 0.53 eV from measured ones on average, or 122% of their mean depth, and mostly too deep. We count that as a miss. It gave no value for 4 more, which may be the harder ones. The tests of the method as it's run here weren't blind: the calculation, and our rules for which values count, were refined after results on those cases had been seen, though nothing was fitted to them. Any level at which the 4f shell of Er gains or loses an electron is missing, and so is any charge that needs one."}, "values": {"host_band_gap_eV": 1.09, "stable_charges": [1, 0, -1], "transition_levels": [{"charges": "+1/0", "above_valence_band_eV": 0.35, "below_conduction_band_eV": 0.73}, {"charges": "0/-1", "above_valence_band_eV": 0.53, "below_conduction_band_eV": 0.55}], "capture_of_a_carrier": {"check_of_the_relaxation_energy": {"method": "r²SCAN in VASP, on its own structures, corrected for each cell's size", "in_the_first_supercell_at_one_k_point_eV": 0.2, "in_128_atoms_with_four_k_points_eV": 0.19}, "charge_before": 0, "captures": "electron", "zero_phonon_line_eV": 0.55, "relaxation_energy_eV": 0.26, "mean_phonon_energy_meV": 24, "huang_rhys_factor": 10.9, "classical_barrier_to_nonradiative_capture_eV": 0.08, "emission_peak_if_radiative_eV": 0.29, "emission_width_at_300_K_eV": 0.28}}}}, "formation_energy_from_the_elements_in_mid_gap": {"about": "The guest comes from its element at 0 K, and any atom that it replaces returns to its own, so no compound limits their chemical potentials. The Fermi level is in the middle of HSE06's gap, and each method has its own lowest charge there. The elements have r²SCAN's structures and magnetic orders in each method, but for weak moments and moves worth under 0.05 eV, and any change that r²SCAN found in a larger supercell is added in each. Unless it's noted otherwise, the r²SCAN and rev-vdW-DF2 values are VASP's, shifted by our DFT code's difference from it on single points in r²SCAN. The HSE06 value comes from the same code and supercells as its levels, with no dispersion forces. The rev-vdW-DF2 value comes from single points in VASP on r²SCAN's structures and spins, at each charge within 0.5 eV of the lowest in r²SCAN. HSE06's and rev-vdW-DF2's formation energies haven't been checked against measurements. The charge in mid-gap is 0 in r²SCAN, −1 in HSE06, −1 in rev-vdW-DF2. The 4f electrons of Er are held in the core, in the metal too, which may move all these values alike by some tenths of an eV.", "r²SCAN": {"program": "VASP, shifted towards our DFT code", "charge": 0, "energy_eV": 2.46}, "HSE06": {"program": "our DFT code", "charge": -1, "energy_eV": 2.58, "by_charge_with_fermi_level_at_valence_band_top_eV": {"+1": 2.24, "0": 2.6, "−1": 3.16}}, "rev-vdW-DF2": {"program": "VASP, shifted towards our DFT code", "charge": -1, "energy_eV": 2.33}, "agreement": {"on_the_sign": "they agree", "spread_eV": 0.25, "spread_as_percent_of_the_mean_size": 10}}, "explaining_quantities": {"about": "These are for the first supercell, and the charges that came out stable, except those whose energy is only an estimate. Each functional relaxes from the last one's structure, and stops once it's predicted to gain under 8 meV more (16 in r²SCAN, after its first step), so distances may be a few hundredths of an Å off its own minimum, or still the last one's. One k-point can split bonds that should be equal, by as much as 6% for a soft centre in a narrow gap, and so a splitting of that size doesn't show a real distortion. A guest's move off its site may be false too. Orbitals are Kohn–Sham ones at the supercell's one k-point, which misses the band edges, and count from that functional's own valence-band top with no correction for the cell's charge, so they aren't transition levels. The nearest atoms needn't all be bonded.", "host_band_edges_on_r²SCAN's_structure_with_the_mean_potentials_aligned": {"r²SCAN": {"valence_band_top_eV": 0.0, "conduction_band_bottom_eV": 0.79}, "HSE06": {"valence_band_top_eV": -0.26, "conduction_band_bottom_eV": 0.88}}, "host_static_permittivity_in_r²SCAN_principal_values": [11.7, 11.7, 11.7], "r²SCAN": {"moments_and_shares": "within VASP's atomic spheres", "nearest_atoms_of_the_replaced_atom_Å": {"Si": [2.35, 2.35, 2.36, 2.36]}, "by_charge": {"+1": {"nearest_atoms_Å": {"Si": [2.67, 2.67, 2.85, 2.85, 3.28, 3.29, 3.29, 3.29]}, "largest_move_of_a_host_atom_Å": 0.73, "the_cell's_moment_μB": 0, "highest_filled_orbital": {"eV": -0.25, "percent_on_the_guest": 34}, "lowest_empty_orbital": {"eV": 0.83, "percent_on_the_guest": 25}}, "0": {"nearest_atoms_Å": {"Si": [2.68, 2.76, 2.81, 2.81, 3.18, 3.18]}, "guest_off_its_site_Å": 0.97, "largest_move_of_a_host_atom_Å": 1.17, "the_cell's_moment_μB": 1, "moment_on_the_guest_μB": 0.1, "highest_filled_orbital": {"eV": 0.3, "percent_on_the_guest": 22}, "lowest_empty_orbital": {"eV": 0.72, "percent_on_the_guest": 23}}, "-1": {"nearest_atoms_Å": {"Si": [2.7, 2.79, 2.8, 2.85, 3.11, 3.12, 3.32]}, "largest_move_of_a_host_atom_Å": 1.42, "the_cell's_moment_μB": 0, "highest_filled_orbital": {"eV": 0.23, "percent_on_the_guest": 18}, "lowest_empty_orbital": {"eV": 1.2, "percent_on_the_guest": 20}}}}, "HSE06": {"moments_and_shares": "Hirshfeld's and Voronoi's, in our DFT code", "nearest_atoms_of_the_replaced_atom_Å": {"Si": [2.35, 2.35, 2.36, 2.36]}, "by_charge": {"+1": {"nearest_atoms_Å": {"Si": [2.68, 2.68, 2.83, 2.84, 3.29, 3.29, 3.29, 3.3]}, "largest_move_of_a_host_atom_Å": 0.74, "the_cell's_moment_μB": 0, "highest_filled_orbital": {"eV": -0.26, "percent_on_the_guest": 14}, "lowest_empty_orbital": {"eV": 1.17, "percent_on_the_guest": 6}}, "0": {"nearest_atoms_Å": {"Si": [2.69, 2.76, 2.83, 2.83, 3.17, 3.18]}, "guest_off_its_site_Å": 1.0, "largest_move_of_a_host_atom_Å": 1.19, "the_cell's_moment_μB": 1, "moment_on_the_guest_μB": 0.07, "highest_filled_orbital": {"eV": 0.37, "percent_on_the_guest": 6}, "lowest_empty_orbital": {"eV": 1.06, "percent_on_the_guest": 6}}, "-1": {"nearest_atoms_Å": {"Si": [2.72, 2.81, 2.81, 2.83, 3.11, 3.11, 3.31]}, "largest_move_of_a_host_atom_Å": 1.43, "the_cell's_moment_μB": 0, "highest_filled_orbital": {"eV": 0.27, "percent_on_the_guest": 5}, "lowest_empty_orbital": {"eV": 1.57, "percent_on_the_guest": 5}}}}, "DD-RSH-CAM": {"moments_and_shares": "Hirshfeld's and Voronoi's, in our DFT code", "nearest_atoms_of_the_replaced_atom_Å": {"Si": [2.35, 2.35, 2.36, 2.36]}, "by_charge": {"+1": {"nearest_atoms_Å": {"Si": [2.69, 2.69, 2.85, 2.85, 3.28, 3.28, 3.28, 3.29]}, "largest_move_of_a_host_atom_Å": 0.75, "the_cell's_moment_μB": 0, "highest_filled_orbital": {"eV": -0.26, "percent_on_the_guest": 14}, "lowest_empty_orbital": {"eV": 1.18, "percent_on_the_guest": 6}}, "0": {"nearest_atoms_Å": {"Si": [2.7, 2.77, 2.85, 2.85, 3.16, 3.17]}, "guest_off_its_site_Å": 1.02, "largest_move_of_a_host_atom_Å": 1.2, "the_cell's_moment_μB": 1, "moment_on_the_guest_μB": 0.07, "highest_filled_orbital": {"eV": 0.37, "percent_on_the_guest": 6}, "lowest_empty_orbital": {"eV": 1.05, "percent_on_the_guest": 6}}, "-1": {"nearest_atoms_Å": {"Si": [2.73, 2.82, 2.82, 2.83, 3.1, 3.1, 3.31]}, "largest_move_of_a_host_atom_Å": 1.45, "the_cell's_moment_μB": 0, "highest_filled_orbital": {"eV": 0.24, "percent_on_the_guest": 5}, "lowest_empty_orbital": {"eV": 1.51, "percent_on_the_guest": 4}}}}}, "structure": {"host": {"relaxed_in": "r²SCAN", "relaxed_by": "our DFT code", "origin_choice": 2, "cell": {"a": 5.444}, "sites": [["Si", "8a", 0.125, 0.125, 0.125]], "starting_structure": "a measured one from the Crystallography Open Database"}, "defect_in_r²SCAN": {"supercell_vectors_Å": [[8.167, -8.167, 0.0], [8.167, 0.0, 8.167], [0.0, -8.167, 8.167]], "the_16_nearest_atoms_from_the_guest_by_charge_Å": {"+1": [["Si", 1.85, -1.85, 0.56], ["Si", -1.85, 1.84, 0.56], ["Si", -1.23, -1.24, -2.25], ["Si", 1.23, 1.23, -2.26], ["Si", -0.02, 2.82, 1.69], ["Si", -2.82, 0.02, 1.69], ["Si", 0.02, -2.82, 1.69], ["Si", 2.82, -0.03, 1.69], ["Si", 1.32, 1.31, 2.95], ["Si", -1.31, -1.32, 2.95], ["Si", -2.69, -2.69, -1.09], ["Si", 2.7, 2.69, -1.09], ["Si", -2.82, 2.83, -1.23], ["Si", 2.83, -2.83, -1.22], ["Si", -4.09, -1.37, 0.27], ["Si", -1.36, -4.1, 0.27]], "0": [["Si", -1.86, 1.87, 0.49], ["Si", 1.82, -1.8, 1.04], ["Si", -1.49, -1.03, -2.15], ["Si", 1.03, 1.51, -2.14], ["Si", -0.28, -2.54, 1.89], ["Si", 2.55, 0.29, 1.89], ["Si", -3.02, 0.31, 1.81], ["Si", -0.3, 3.03, 1.81], ["Si", 2.44, -2.43, -1.1], ["Si", -1.61, -1.05, 3.14], ["Si", 1.05, 1.62, 3.14], ["Si", -2.96, -2.43, -0.94], ["Si", 2.44, 2.97, -0.94], ["Si", -1.63, -3.82, 0.44], ["Si", 3.83, 1.65, 0.44], ["Si", 2.42, 0.32, -3.61]], "-1": [["Si", -1.87, 1.86, 0.59], ["Si", -1.68, -0.88, -2.05], ["Si", 0.86, 1.69, -2.06], ["Si", 1.74, -1.76, 1.41], ["Si", 2.31, 0.47, 2.03], ["Si", -0.5, -2.32, 2.02], ["Si", 2.26, -2.28, -0.85], ["Si", -0.49, 3.18, 1.95], ["Si", -3.19, 0.49, 1.95], ["Si", 0.87, 1.82, 3.31], ["Si", -1.83, -0.88, 3.31], ["Si", 2.26, 3.13, -0.81], ["Si", -3.14, -2.27, -0.81], ["Si", 3.63, 1.8, 0.58], ["Si", -1.82, -3.65, 0.58], ["Si", 2.26, 0.47, -3.48]]}}}, "notes": {"on all the methods": ["Charges from +1 to −1 were calculated, in a supercell of 54 atoms whose images lie 11.5 Å apart. There, at one mean-value k-point, away from Γ, VASP relaxed 50 defect structures with PBEsol, and then, with r²SCAN, the best at each charge that the defect held. A relaxation stops, often at its first step in the second functional, once it is predicted to gain under 4 meV more in the first or 8 meV in the second (16 after its first step), and that gain is counted. One that runs out of steps may have up to 50 meV left. The size correction (after Kumagai and Oba) uses a static permittivity of 11.7. Of the structures in PBEsol, 36 began from random distortions, at charges of +1, 0 and −1. Where PBEsol left other forms near the best there, the lowest few were relaxed in r²SCAN too. Last, three in PBEsol began from the best structure of a nearby charge. That stage found no clearly lower state that is counted. Since the first supercell's size can decide between close structures, two more of them, at a charge of 0, were relaxed in r²SCAN in a larger one too. No clearly lower state came of that.", "The 4f electrons of Er are held in the core, so any band edge, level or trapping that they would bring is left out.", "At a charge of +1 and 0 the larger supercell changed the energy by far more than is usual, so the two cells may have relaxed to different structures, and the energies and levels there are less sure.", "Only the nearest neighbours are listed, so longer bonds may be left out.", "Every value leaves out spin–orbit coupling, which in r²SCAN narrows the host's gap by 0.02 eV (2%).", "The host was relaxed with its symmetry kept. On a coarser k-mesh that both codes took, VASP's gap with the supercell's PAW files differs from our DFT code's in HSE06 by +0.010 eV (+0.9%), and in DD-RSH-CAM by +0.034 eV (+3.1%).", "DD-RSH-CAM's share of exact exchange comes from the electronic permittivity in r²SCAN, and wasn't made self-consistent. Fitted to the screening in the random-phase approximation on r²SCAN's bands, its inverse range is 1.23 Å⁻¹.", "The search can still miss a lower structure. In 91 settled defects of a random sample, twelve further random starting structures at each charge that they held lowered the least energy at some Fermi level by over 0.1 eV in 11, in r²SCAN's first supercell. The median of those falls was 0.4 eV (17% of the gap), and the largest 1.9 eV. Counting unstable charges too, 27 of 424 states fell by over 0.1 eV. This record's values include no such further random structures.", "To scale any error here, 0.1 eV is 8.8% of this crystal's gap in HSE06. The tests and other runs of ours that the methods' notes cite mostly used earlier builds of the programs."], "on r²SCAN": ["Aligned by the mean electrostatic potential, HSE06's valence-band top lies 0.26 eV below r²SCAN's, and its conduction-band bottom 0.09 eV above r²SCAN's, whose gap is 0.79 eV with the supercell's settings. Unless it is said below, a deep level stays put while those edges move, so its depth changes by that edge's shift.", "With r²SCAN, VASP also relaxed the states that are stable or nearly so in a larger supercell, of 128 atoms whose images lie 15.4 Å apart, and corrected them likewise. That changed their energies by +0.89 eV at +1, +0.58 eV at 0 and +0.38 eV at −1. In that cell they and the perfect crystal were last relaxed with four k-points in place of one, which by itself changed their energies by up to 0.39 eV. The results include those changes, while the structures and the relaxation that follows a capture are the first cell's. Any other charge takes the change of the nearest one that was repeated. Counting from the valence-band top, the first cell alone gave (+1/0) at 0.76 eV; (0/−1) at 0.87 eV. A still larger cell might move (+1/0), (0/−1) and the formation energy by up to as much again, either way.", "At a charge of −1, it has 6 Si at 2.70 to 3.12 Å, where Si had 4 Si at 2.36 Å, and lies 1.0 Å off the site, and one Si atom has moved 1.4 Å away from the defect's site. At a charge of 0, with one unpaired electron and 54% of the atoms' spin on two Si and one Er, it has 6 Si at 2.68 to 3.18 Å, where Si had 4 Si at 2.36 Å, and lies 1.0 Å off the site, and one Si atom has moved 1.2 Å away from the defect's site. At a charge of +1, it has 4 Si at 2.67 to 2.85 Å, where Si had 4 Si at 2.36 Å, and lies 1.0 Å off the site, and 2 Si atoms have moved 0.7 Å away from the defect's site.", "At a charge of −1 the defect can capture a hole from the valence-band top, which frees 0.67 eV. The atoms then move, by 4.2 amu^½ Å in mass-weighted distance, and give 0.23 eV to phonons. By the forces that set off that motion, the phonons' mean energy is 24 meV. Any error in HSE06's gap passes into these energies. This isn't the light of a transition within Er's own d or f shells, which wasn't calculated. In our tests of an earlier version of this method in GaN, emission peaks were 0.15 to 0.9 eV too low, or 4 to 26% of its gap. In r²SCAN a larger supercell with four k-points makes the relaxation energy 35% lower. If the defect's level is nearly degenerate, those four can hide a real Jahn–Teller distortion, and that cell's value may itself be too low. Neither cell's value is known to be right. This capture's own is the first cell's, so it and the distance, Huang–Rhys factor, barrier and emission that go with it can't be trusted. The zero-phonon line doesn't depend on it.", "The supercell's shape and volume were held, and the strain around this Er reaches its images, so the formation energies may be too high or too low.", "The charge 0 is stable by only 0.11 eV, which is within this method's error, so it may not be stable at all.", "The chemical potentials rest on energies at 0 K in r²SCAN, by our DFT code, of the elements, the host and any competing phases, each relaxed within its symmetry and searched for lower magnetic states in small cells. Those phases were picked from lists of known and predicted crystals by earlier calculations and learned potentials' estimates, so one may have been missed. Unmeasured cells that seem to be only the host with a little of the guest weren't counted.", "The potentials depend on a compound of which our lists have no measured structure. If it isn't really so stable, the defect would usually cost less.", "In our DFT code's runs too the 4f electrons of Er were held in the core, which can put a potential that is counted from the metal some tenths of an eV off."], "on HSE06": ["Our DFT code then relaxed the perfect cell and three of the defect's structures in HSE06, on the same lattice. The perfect cell's atoms hardly moved. The valence-band top is the perfect cell's highest level, moved by HSE06's step from its k-point to the true top, and the gap of 1.1 eV is HSE06's by our DFT code.", "At each structure's end our DFT code searched for a lower electronic state, with the net spin free. The atoms were held in that search, so it can miss a state that is lower only once they have moved. For the states that count it found none more than 0.03 eV lower.", "With r²SCAN, VASP also relaxed the states that are stable or nearly so in a larger supercell, of 128 atoms whose images lie 15.4 Å apart, and corrected them likewise. That changed their energies by +0.89 eV at +1, +0.58 eV at 0 and +0.38 eV at −1. In that cell they and the perfect crystal were last relaxed with four k-points in place of one, which by itself changed their energies by up to 0.39 eV. HSE06 wasn't run in that cell, and its energies at those charges are given the same changes. A still larger cell might move a level by up to as much again, either way. Any other charge takes the change of the nearest one that was repeated.", "As the Fermi level rises through the gap, the defect's charge goes from +1 to 0, then −1. (+1/0) lies 0.36 eV above the valence-band top and 0.78 eV below the conduction-band bottom. (0/−1) lies 0.56 eV above the valence-band top and 0.59 eV below the conduction-band bottom.", "Counting from the valence-band top, the study from r²SCAN's energies, in the same gap, has (+1/0) at 0.45 eV; (0/−1) at 0.67 eV.", "At a charge of −1, it has 7 Si at 2.72 to 3.31 Å, where Si had 4 Si at 2.36 Å, and lies 1.0 Å off the site, and one Si atom has moved 1.4 Å away from the defect's site. At a charge of 0, with one unpaired electron and 30% of the atoms' spin on two Si, it has 6 Si at 2.69 to 3.18 Å, where Si had 4 Si at 2.36 Å, and lies 1.0 Å off the site, and one Si atom has moved 1.2 Å away from the defect's site. At a charge of +1, it has 4 Si at 2.68 to 2.84 Å, where Si had 4 Si at 2.36 Å, and lies 1.0 Å off the site, and 2 Si atoms have moved 0.7 Å away from the defect's site.", "The defect's own relaxation in HSE06 gained 0.01 eV at +1, 0.01 eV at 0 and 0.01 eV at −1.", "At a charge of 0 the defect can capture an electron from the conduction-band bottom, which frees 0.59 eV. The atoms then move, by 4.4 amu^½ Å in mass-weighted distance, and give 0.26 eV to phonons, so the emission peaks at 0.32 eV. By the forces that set off that motion, the phonons' mean energy is 25 meV, and so the Huang–Rhys factor is 11. That makes the band 0.19 eV wide at half its height in the cold, and 0.28 eV at 300 K. The two states' parabolas cross 0.10 eV up, which is the classical barrier to capture without light. Any error in HSE06's gap passes into these energies. Stiff modes rule the phonons' mean energy, so the Huang–Rhys factor is a lower bound. This isn't the light of a transition within Er's own d or f shells, which wasn't calculated. This hybrid's light, as it's calculated here, wasn't checked against measurement.", "The charge 0 is stable by only 0.10 eV, which is within this method's error, so it may not be stable at all."], "on DD-RSH-CAM": ["Our DFT code then relaxed the perfect cell and three of the defect's structures in DD-RSH-CAM, on the same lattice. The perfect cell's atoms hardly moved. The valence-band top is the perfect cell's highest level, moved by DD-RSH-CAM's step from its k-point to the true top, and the gap of 1.1 eV is DD-RSH-CAM's by our DFT code. DD-RSH-CAM's share of exact exchange falls from 100% at short range to 8% at long range, which is the inverse of the crystal's electronic permittivity, and is half way between at 0.4 Å.", "At each structure's end our DFT code searched for a lower electronic state, with the net spin free. The atoms were held in that search, so it can miss a state that is lower only once they have moved. For the states that count it found none more than 0.03 eV lower.", "With r²SCAN, VASP also relaxed the states that are stable or nearly so in a larger supercell, of 128 atoms whose images lie 15.4 Å apart, and corrected them likewise. That changed their energies by +0.89 eV at +1, +0.58 eV at 0 and +0.38 eV at −1. In that cell they and the perfect crystal were last relaxed with four k-points in place of one, which by itself changed their energies by up to 0.39 eV. DD-RSH-CAM wasn't run in that cell, and its energies at those charges are given the same changes. A still larger cell might move a level by up to as much again, either way. Any other charge takes the change of the nearest one that was repeated.", "As the Fermi level rises through the gap, the defect's charge goes from +1 to 0, then −1. (+1/0) lies 0.35 eV above the valence-band top and 0.73 eV below the conduction-band bottom. (0/−1) lies 0.53 eV above the valence-band top and 0.55 eV below the conduction-band bottom.", "Counting from the valence-band top, the study from r²SCAN's energies, in HSE06's gap of 1.1 eV, has (+1/0) at 0.45 eV; (0/−1) at 0.67 eV. That puts (+1/0) 0.69 eV and (0/−1) 0.47 eV below HSE06's conduction-band bottom.", "At a charge of −1, it has 7 Si at 2.73 to 3.31 Å, where Si had 4 Si at 2.36 Å, and lies 1.0 Å off the site, and one Si atom has moved 1.4 Å away from the defect's site. At a charge of 0, with one unpaired electron and 36% of the atoms' spin on two Si and one Er, it has 6 Si at 2.70 to 3.17 Å, where Si had 4 Si at 2.36 Å, and lies 1.0 Å off the site, and one Si atom has moved 1.2 Å away from the defect's site. At a charge of +1, it has 5 Si at 2.69 to 3.28 Å, where Si had 4 Si at 2.36 Å, and lies 1.0 Å off the site, and 2 Si atoms have moved 0.7 to 0.8 Å away from the defect's site.", "The defect's own relaxation in DD-RSH-CAM gained 0.01 eV at +1, 0.02 eV at 0 and 0.01 eV at −1.", "At a charge of 0 the defect can capture an electron from the conduction-band bottom, which frees 0.55 eV. The atoms then move, by 4.5 amu^½ Å in mass-weighted distance, and give 0.26 eV to phonons, so the emission peaks at 0.29 eV. By the forces that set off that motion, the phonons' mean energy is 24 meV, and so the Huang–Rhys factor is 11. That makes the band 0.19 eV wide at half its height in the cold, and 0.28 eV at 300 K. The two states' parabolas cross 0.08 eV up, which is the classical barrier to capture without light. Any error in DD-RSH-CAM's gap passes into these energies. Stiff modes rule the phonons' mean energy, so the Huang–Rhys factor is a lower bound. This isn't the light of a transition within Er's own d or f shells, which wasn't calculated. This hybrid's light, as it's calculated here, wasn't checked against measurement.", "The charge 0 is stable by only 0.09 eV, which is within this method's error, so it may not be stable at all."]}, "run_times": ["HSE06 single point, with a search for lower states, in our DFT code (54 atoms): 76 s on 8 vCPUs (AMD EPYC).", "HSE06 relaxation, with a search for lower states, in our DFT code (54 atoms): 36 s on 8 vCPUs (AMD EPYC).", "HSE06 band edges of the host in our DFT code (2 atoms): 5 s on 16 vCPUs (AMD EPYC).", "HSE06 relaxation, with a search for lower states, in our DFT code (54 atoms): 15 s on one H100.", "HSE06 relaxation, with a search for lower states, in our DFT code, 2 runs (54 atoms): 11 to 26 s each on one H200.", "DD-RSH-CAM single point, with a search for lower states, in our DFT code (54 atoms): 119 s on 8 vCPUs (AMD EPYC).", "DD-RSH-CAM relaxation, with a search for lower states, in our DFT code (54 atoms): 49 s on 8 vCPUs (AMD EPYC).", "DD-RSH-CAM band edges of the host in our DFT code (2 atoms): 7 s on 16 vCPUs (AMD EPYC).", "DD-RSH-CAM relaxation, with a search for lower states, in our DFT code (54 atoms): 17 s on one H200.", "DD-RSH-CAM relaxation, with a search for lower states, in our DFT code, 2 runs (54 atoms): 21 to 22 s each on one H100.", "HSE06 single point, with a search for lower states, in our DFT code (54 atoms): 13 s on one H200.", "DD-RSH-CAM single point, with a search for lower states, in our DFT code (54 atoms): 13 s on one H200.", "HSE06 single point of a reference in our DFT code, 2 runs (2 atoms): 9 to 21 s each on 8 vCPUs (AMD EPYC).", "r²SCAN single point, with a search for lower states, in our DFT code, 4 runs (54 atoms): 47 to 61 s each on 8 vCPUs (AMD EPYC).", "r²SCAN single point of a reference in our DFT code, 2 runs (2 atoms): 3 to 5 s each on 8 vCPUs (AMD EPYC).", "G₀W₀ of the host in our DFT code (2 atoms): 4 s on 32 vCPUs (AMD EPYC).", "G₀W₀ of a doped supercell in our DFT code, 2 runs (54 atoms): 16 to 17 s each on 32 vCPUs (AMD EPYC)."]}